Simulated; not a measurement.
{"formula": "C5H6AgN3O2", "space_group": "Fdd2", "property": "spin–orbit splittings at the band edges", "method": {"name": "r²SCAN with spin–orbit coupling", "program": "dft", "known_error": "In our tests on 11 semiconductors with no atom heavier than tellurium, r²SCAN's split-off energies were typically 5% under the measured ones (in Carrier and Wei, arXiv:cond-mat/0403409), while its gaps are usually too narrow, and its spin splittings have had only one test against measurement (Sakano et al., arXiv:1205.3005)."}, "notes": ["The bands, and so the gap, were made self-consistent with spin–orbit coupling, with no atom moved.", "Coordinates of k are in the reciprocal axes of the conventional cell.", "The remaining notes are on the crystal's structure and ground state.", "r²SCAN+rVV10 puts Cu's and Ag's filled d levels too high, so such a compound's gap is typically 0.6 to 1.1 eV too narrow, and can close."], "structure": {"cell": {"a": 28.34, "b": 29.376, "c": 3.558}, "sites": [["Ag", "16b", 0.0045, 0.1263, -0.0015], ["C", "16b", 0.0633, 0.2353, 0.1324], ["C", "16b", 0.0665, 0.3131, 0.9343], ["C", "16b", 0.0926, 0.3548, 0.8315], ["C", "16b", 0.1122, 0.0149, 0.6066], ["C", "16b", 0.1113, 0.1132, 0.7018], ["O", "16b", 0.0227, 0.3151, 0.9764], ["O", "16b", 0.0875, 0.4251, 0.5844], ["N", "16b", 0.0679, 0.388, 0.6582], ["N", "16b", 0.0736, 0.1197, 0.8148], ["N", "16b", 0.0901, 0.274, 0.9911], ["H", "16b", 0.0375, 0.2468, 0.3375], ["H", "16b", 0.0441, 0.2183, 0.9051], ["H", "16b", 0.0877, 0.211, 0.2582], ["H", "16b", 0.0865, 0.0151, 0.8348], ["H", "16b", 0.1021, 0.0398, 0.3959], ["H", "16b", 0.1116, 0.4811, -0.0203]], "relaxed_in": "r²SCAN+rVV10", "starting_structure": "a measured one from the Crystallography Open Database"}, "values": {"r²SCAN_gap_without_the_coupling_eV": 1.81, "r²SCAN_gap_with_the_coupling_eV": 1.8, "valence_top_at": "zone-boundary point k = (0.5, 0.5, 0.5)", "conduction_bottom_at": "zone-boundary point k = (0.5, 0.5, 0.5)", "valence_spin_splitting_meV": 1, "valence_spin_splitting_coefficient_α_eV_Å": "under 0.05", "conduction_spin_splitting_meV": 0, "conduction_spin_splitting_coefficient_α_eV_Å": "under 0.05"}, "ground_state": {"method": "r²SCAN+rVV10", "program": "dft", "energy_above_hull_meV_per_atom": 398, "magnetic_order": "none"}, "notes_on_the_results": {"notes": ["Without the coupling, neither edge is a threefold level that lies clear of the other bands, so no split-off energy is given.", "Spins at the valence edge: the band's two branches lie within 1 meV of each other. Near the zone-boundary point k = (0.5, 0.5, 0.5) they have no splitting that is linear in k, or one with a coefficient under 0.05 eV Å. The fit gives about 0.018, which is too small to be resolved here.", "Spins at the conduction edge: the band's two branches lie within 1 meV of each other. Near the zone-boundary point k = (0.5, 0.5, 0.5) they have no splitting that is linear in k, or one with a coefficient under 0.05 eV Å. The fit gives about 0.007, which is too small to be resolved here.", "The remaining notes are on the crystal's structure and ground state.", "Its volume ends 5% smaller than in the measured structure from which it began. The calculation leaves out thermal and zero-point expansion."]}, "run_times": {"this_property": ["r²SCAN single point, 2 runs (68 atoms): 23 s (20 k-points) and 50 s (96 k-points) on 16 vCPUs (AMD EPYC).", "r²SCAN single point with band energies, 2 runs (68 atoms, 20 k-points): 27 s (bands at 10 k-points) and 44 s (bands at 30 k-points) on 16 vCPUs (AMD EPYC).", "r²SCAN+SOC single point with band energies (68 atoms, 20 k-points, with a search for the band edges over many further k-points): 3.4 min on 16 vCPUs (AMD EPYC).", "Together these used 93 vCPU-minutes."]}}